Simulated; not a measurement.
{"formula": "Sr4Ga3Sn", "space_group": "Pmm2", "property": "plasma frequency and Fermi velocity", "method": {"name": "r²SCAN", "program": "The DFT code and BoltzTraP2 26.3.1", "known_error": "In our tests on 28 metals, its plasma frequencies missed the measured ones by 13% in the median and were mostly too high, most of all in the magnets Fe and FeSn, at 1.7 and 2.6 times the measured."}, "notes": ["BoltzTraP2 interpolated the bands from 150 irreducible k-points. The sums over the Fermi surface are at 300 K, without spin–orbit coupling. The plasma frequency is Drude's, unscreened. All electrons are taken to have one mean free path λ, which isn't calculated. Correlations that make electrons heavier are left out.", "These are the figures of the magnetic order that is given, and can change much with that order."], "caution": "The crystal's structure or ground state is in some doubt; see the notes after the results.", "structure": {"cell": {"a": 4.456, "b": 4.86, "c": 11.884}, "sites": [["Sr", "1a", 0, 0, 0], ["Sr", "1b", 0, 0.5, 0.4971], ["Sr", "1c", 0.5, 0, 0.7137], ["Sr", "1d", 0.5, 0.5, 0.2215], ["Ga", "1a", 0, 0, 0.3023], ["Ga", "1b", 0, 0.5, 0.7836], ["Ga", "1c", 0.5, 0, 0.4147], ["Sn", "1d", 0.5, 0.5, 0.9262]], "relaxed_in": "r²SCAN", "starting_structure": "a calculated one from the Alexandria database"}, "values": {"plasma_frequency_eV": 2.34, "rms_fermi_velocity_1e5_m_per_s": 3.39, "resistivity_times_mean_free_path_1e-16_ohm_m2": 32.7, "lowest_plasma_frequency_eV": 1.17, "highest_plasma_frequency_eV": 2.83, "resistivity_times_mean_free_path_along_best_axis_1e-16_ohm_m2": 23.6, "resistivity_times_mean_free_path_along_worst_axis_1e-16_ohm_m2": 110, "spin_polarisation_of_current_percent": -14}, "ground_state": {"method": "r²SCAN", "program": "dft", "energy_above_hull_meV_per_atom": 60, "magnetic_order": "ferromagnetic", "kind_of_order_is_decided_in_this_method": false}, "notes_on_the_results": {"notes": ["The plasma frequency is 2.83 eV along b, 2.65 along a and 1.17 along c, with a root mean square of 2.34.", "The resistivity times λ is 23.6 × 10⁻¹⁶ Ω m² along b, 24.9 along a and 110 along c, with a harmonic mean of 32.7.", "The mean plasma frequency is 1.53 eV for the majority spin and 1.77 eV for the minority spin, which add in squares. In these sums the two spins have 0.27 and 0.31 states per eV and atom, with root-mean-square velocities of 3.26 and 3.51 × 10⁵ m/s. With one relaxation time, the current's spin polarisation is 14%, in favour of the minority spin.", "The remaining notes are on the crystal's structure and ground state.", "The magnetic order is undecided, since no order with opposed spins was tried. DFT often gives a metal weak moments that the real one lacks, so this one's may not be real."]}, "run_times": {"this_property": ["r²SCAN single point with band energies, 3 runs (8 atoms, 336 k-points, spin-polarised): from 34 s (bands at 64 k-points) to 47 s (bands at 320 k-points) on 16 vCPUs (AMD EPYC), summing to 2.0 min.", "BoltzTraP2, band interpolation and Boltzmann transport, 2 runs (8 atoms, 9 bands): 4 s (64 irreducible k-points) and 4 s (150 irreducible k-points) on 4 vCPUs (AMD EPYC).", "Together these used 32 vCPU-minutes."]}}